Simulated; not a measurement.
{"material": "amorphous As₂₉Se₅₅Te₁₆", "family": "selector and phase-change alloys", "design": {"base": "Se", "second": "As", "second_percent": 29, "third": "Te", "third_percent": 16, "fourth": null, "fourth_percent": 0}, "nominal_atomic_percent": {"As": 29.0, "Se": 55.0, "Te": 16.0}, "method": "One cell of this glass, which learned potentials quenched from the melt and DFT then relaxed. One cell's values scatter about the glass's. The melts were cooled under a load, which was chosen to bring six trial glasses near their measured densities. So fast a quench leaves more disorder than a real glass has, and the composition may really crystallise or unmix. VASP then calculated the cells in r²SCAN+rVV10 at one k-point, without spin. A cell counts as relaxed if no force is over 0.15 eV/Å. A learned potential proposes how the ions follow a strain or a field, and directions in which it slides are pinned. That can leave one cell's modulus a fifth too high. The moduli are Voigt's averages, an upper bound. Neighbours are counted within 0.4 Å of the sum of their covalent radii but not across four-membered rings, and their means are over the atoms. The mean bond length averages each kind of bond's median. The formation energy is from the elements' crystals and molecules, whose runs had their own cutoff and k-meshes, with no correction. The electrons' responses are plain r²SCAN's. The spectrum is of independent electrons on a finer mesh, with the empty bands raised by HSE06's shift. Tauc's line is fitted where α is 100,000 to 400,000 per cm. The index is at 1550 nm, from that spectrum alone. The index leaves out the defects' absorption, below the Tauc gap or under 0.25 eV in r²SCAN. A nearly gapless cell's index can be a fifth from the others'.", "check_against_measurements": {"summary": "Against measurements on chalcogenide films and glasses, this method's mean error, and its root-mean-square error in a change, were: density 3% low and 4% (32 cases, and 1 with no value); Young's modulus 14% low and 20% (32 cases); index 7% high and 11% (18 cases); dielectric constant κ 4% high and 24% (8 cases, and 2 with no value); Tauc gap 22% low and 29% (27 cases). Over amorphous materials of all sorts, they were 1% high and 2% for 50 bond lengths, and 1% high and 13% for 53 coordination numbers. Between like materials the Tauc gap did no better than predicting no change. There were too few cases to judge dielectric constant κ. No formation energy or thermal conductivity was compared.", "properties": {"density": {"bar": "met", "least_change_taken_as_resolved": "10%"}, "Young's modulus": {"bar": "missed, with an error in a change of 20%, against a bar of 13% and 44% for predicting no change", "least_change_taken_as_resolved": "22%"}, "refractive index": {"bar": "missed, with an error in a change of 11%, against a bar of 3.5% and 22% for predicting no change", "least_change_taken_as_resolved": "13%"}, "mean bond length": {"bar": "missed, with an error in a change of 2.7% among films, against a bar of 2% and 22% for predicting no change", "least_change_taken_as_resolved": "4%"}, "mean coordination number": {"bar": "missed, with an error in a change of 13% (15% among films), against a bar of 10% and 69% for predicting no change", "least_change_taken_as_resolved": "17%"}}, "failed": {"Tauc gap, between like materials": "an error in a change of 29%, against a bar of 9% and 24% for predicting no change"}}, "atoms_in_the_cell": {"As": 28, "Se": 54, "Te": 16}, "density_g_per_cm3": 4.606, "youngs_modulus_gpa": 15.3, "mean_coordination": 2.327, "mean_bond_length_angstrom": 2.485, "formation_energy_ev_per_atom": 0.019, "bulk_modulus_gpa": 12.865, "shear_modulus_gpa": 5.877, "failures": [], "structure_from_the_learned_potential": {"cubic_cell_side_angstrom": 14.398, "positions_angstrom": {"As": [[10.315, 10.46, 2.367], [12.161, 0.294, 12.345], [13.119, 9.666, 4.38], [9.459, 0.507, 9.231], [7.774, 2.458, 3.829], [5.359, 8.001, 11.111], [2.753, 3.99, 3.751], [13.708, 3.926, 14.104], [4.904, 2.975, 10.486], [2.332, 9.037, 3.656], [8.542, 7.533, 9.213], [10.463, 13.82, 3.632], [13.371, 7.353, 1.371], [7.848, 13.923, 1.669], [0.117, 4.711, 8.522], [4.224, 4.105, 7.117], [1.908, 11.53, 1.32], [3.811, 0.807, 11.138], [6.383, 2.027, 13.71], [12.075, 11.871, 13.885], [4.363, 6.632, 1.743], [5.267, 12.25, 14.279], [12.182, 2.097, 5.123], [4.822, 7.804, 6.296], [10.947, 4.281, 3.247], [13.205, 14.009, 9.158], [1.232, 0.606, 2.266], [9.357, 5.057, 11.379]], "Se": [[9.445, 2.702, 2.109], [6.182, 11.522, 7.167], [8.1, 13.088, 10.157], [3.821, 2.525, 5.342], [7.028, 2.297, 11.373], [12.605, 14.164, 4.81], [11.43, 2.583, 7.416], [1.396, 6.79, 8.778], [3.09, 13.411, 2.2], [2.8, 7.16, 5.13], [12.76, 10.636, 2.2], [14.38, 9.762, 12.947], [9.62, 4.867, 5.052], [8.032, 5.184, 9.314], [3.124, 14.002, 8.057], [3.765, 10.395, 0.309], [6.224, 1.072, 2.526], [5.566, 2.42, 8.218], [10.333, 1.47, 11.233], [4.153, 6.031, 10.507], [13.263, 2.0, 8.692], [5.979, 8.963, 4.417], [8.241, 11.839, 8.145], [11.1, 13.404, 8.23], [14.238, 12.738, 7.385], [9.887, 11.636, 4.471], [13.884, 7.446, 3.711], [6.539, 10.934, 12.703], [2.069, 3.377, 9.022], [11.359, 5.852, 10.313], [9.985, 10.374, 13.777], [4.062, 1.362, 13.46], [5.87, 13.42, 5.714], [0.695, 0.718, 14.33], [0.095, 5.225, 1.553], [7.694, 0.005, 13.699], [0.191, 4.672, 6.06], [1.078, 8.425, 0.094], [8.979, 8.003, 6.866], [0.923, 10.595, 4.849], [0.36, 8.307, 7.288], [11.27, 14.092, 0.099], [11.377, 4.228, 14.093], [4.932, 5.764, 13.932], [1.782, 12.165, 8.575], [4.909, 4.687, 3.0], [2.663, 2.485, 1.855], [3.549, 13.464, 5.794], [6.411, 8.612, 9.012], [0.145, 2.414, 5.439], [6.696, 11.829, 1.777], [9.983, 8.323, 3.341], [4.207, 10.495, 4.237], [11.897, 12.421, 11.535]], "Te": [[6.822, 7.47, 2.22], [10.361, 9.584, 11.388], [6.252, 5.618, 6.315], [0.093, 5.367, 11.912], [7.486, 5.399, 0.131], [3.29, 9.648, 10.749], [2.401, 6.768, 12.585], [12.504, 7.661, 11.835], [1.34, 1.768, 10.94], [10.617, 6.343, 1.413], [0.73, 12.615, 13.503], [12.423, 9.059, 7.92], [8.962, 0.671, 5.392], [11.207, 6.831, 6.572], [5.028, 11.777, 10.839], [8.566, 7.257, 12.663]]}}, "structure_relaxed_by_dft": {"cubic_cell_side_angstrom": 14.47, "positions_angstrom": {"As": [[10.598, 10.64, 2.22], [12.311, 0.479, 12.404], [13.166, 9.473, 4.279], [9.385, 0.278, 9.226], [7.847, 2.526, 3.707], [5.401, 7.643, 11.831], [2.902, 4.275, 3.624], [13.607, 3.778, 14.071], [5.031, 2.828, 10.291], [2.437, 9.022, 4.046], [8.282, 7.513, 9.39], [10.645, 13.949, 3.505], [13.859, 7.362, 1.228], [8.04, 14.136, 1.406], [14.394, 4.503, 8.475], [4.254, 4.182, 7.055], [2.061, 11.816, 1.676], [3.92, 0.742, 11.128], [6.659, 2.094, 13.43], [11.665, 11.939, 13.91], [4.574, 6.907, 1.736], [5.277, 12.308, 14.406], [12.231, 2.227, 4.948], [5.074, 7.923, 6.413], [10.936, 4.483, 3.214], [12.958, 13.875, 9.126], [1.481, 0.896, 2.202], [9.399, 5.012, 11.325]], "Se": [[9.53, 2.875, 2.015], [6.022, 11.351, 7.784], [8.244, 12.983, 10.44], [3.814, 2.693, 5.194], [7.202, 2.141, 11.054], [12.763, 14.373, 4.657], [11.699, 2.474, 7.32], [0.829, 6.717, 9.016], [3.305, 13.759, 2.296], [2.934, 7.161, 5.603], [13.027, 10.578, 2.145], [0.603, 9.713, 13.349], [9.56, 4.907, 4.998], [8.099, 5.09, 9.276], [2.791, 14.386, 7.998], [3.931, 10.523, 0.855], [6.393, 1.224, 2.231], [5.567, 2.37, 7.973], [10.681, 1.486, 10.852], [3.924, 6.04, 10.799], [13.643, 1.568, 8.193], [5.984, 9.188, 4.459], [8.182, 11.467, 8.623], [10.982, 13.356, 7.967], [14.175, 12.285, 7.766], [10.161, 11.731, 4.35], [14.029, 7.285, 3.63], [6.082, 10.918, 12.542], [2.078, 3.538, 9.124], [11.206, 6.172, 10.203], [9.637, 10.702, 13.258], [4.272, 1.762, 13.313], [6.046, 13.299, 6.351], [0.945, 0.794, 14.313], [0.318, 5.117, 1.259], [7.64, 14.361, 13.496], [0.207, 4.815, 6.044], [1.441, 8.599, 0.784], [8.76, 8.271, 7.055], [0.816, 10.467, 5.061], [0.122, 8.304, 7.416], [11.249, 14.272, 14.441], [11.298, 4.24, 14.136], [5.115, 5.84, 14.124], [1.817, 12.381, 8.764], [5.122, 5.04, 3.1], [2.98, 2.724, 1.761], [3.791, 13.68, 5.97], [5.984, 8.263, 9.481], [0.15, 2.682, 5.096], [6.975, 11.982, 1.612], [10.156, 8.5, 3.21], [4.112, 10.614, 4.758], [12.356, 12.629, 11.677]], "Te": [[7.002, 7.903, 2.173], [10.711, 9.943, 11.065], [6.365, 5.634, 6.392], [14.215, 5.142, 11.877], [7.891, 5.813, 0.385], [2.491, 9.024, 11.64], [2.387, 5.57, 12.87], [12.391, 7.746, 11.847], [1.443, 1.619, 10.769], [10.634, 6.599, 1.237], [0.907, 12.705, 13.874], [12.285, 9.31, 7.959], [9.034, 0.694, 5.196], [10.982, 7.161, 6.609], [3.934, 11.333, 11.249], [8.351, 7.239, 12.418]]}}, "run_times": ["melt and quench on a learned NEP in LAMMPS, and an anneal on PET-MAD-S 1.6, 6 runs (98 to 102 atoms): 1,088 to 1,169 s each on 4 vCPUs (AMD EPYC).", "r²SCAN+rVV10 relaxation in VASP, 6 runs (98 to 102 atoms): 1,477 to 2,620 s each on 16 vCPUs (AMD EPYC, Intel Xeon).", "r²SCAN response to a field in VASP, with no result, 3 runs: 48 to 137 s each on 16 vCPUs (AMD EPYC).", "r²SCAN+rVV10 elastic constants in VASP, 6 runs (98 to 102 atoms): 588 to 1,851 s each on 16 vCPUs (AMD EPYC, Intel Xeon).", "HSE06 levels in VASP, 4 runs (98 to 102 atoms): 191 to 259 s each on 16 vCPUs (AMD EPYC, Intel Xeon).", "r²SCAN optical spectrum in VASP, 4 runs (98 to 102 atoms): 397 to 1,411 s each on 16 vCPUs (AMD EPYC, Intel Xeon).", "r²SCAN response to a field in VASP (102 atoms): 6,964 s on 16 vCPUs (AMD EPYC).", "r²SCAN+rVV10 force constants in VASP (102 atoms): 715 s on 16 vCPUs (Intel Xeon)."]}